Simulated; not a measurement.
{"formula": "Sc5Sn3", "space_group": "I4/mcm", "property": "orbital make-up of the electronic states", "method": {"name": "r²SCAN, with Löwdin's projections of the states", "program": "our DFT code", "known_error": "In our tests on 61 crystals, our DFT code and VASP agreed within 0.05 eV on a centre and 1 point on a share nine times in ten, but another choice of orbitals often changes a share by 10 to 60% of itself, and typically moves a centre by 0.1 eV, or by 0.3 for an early metal's d and 0.7 for a metal's p."}, "notes": ["Our DFT code projects the states on free atoms' orbitals, made orthogonal by Löwdin's method, and our own script averages over energy, so counts and shares are approximate.", "A shell's centre is the mean energy of the middle 80% of its filled states, over all its element's atoms, and its marks are the means around their 10% and 90% points. Its count includes its share of the bonds, so a formally empty shell has one too.", "Energies are from the Fermi level, and states are counted down to −17 eV. A shell may have gaps between its marks, so its centre is a mean and needn't be a level. Weight in a distant band can pull a mark far out, and the centre too.", "Densities of states are of both spins, and are converged to about 5%, except beside narrow peaks and in dips. Those at the Fermi level are averaged over about 0.1 eV, so beside a steep edge they take in its tail.", "The rest of the states lies in shells that aren't named, such as most elements' outer s, or in no orbital, as between the atoms. Most metals' empty p shells aren't projected on, so their neighbours' counts and shares take in part of that weight.", "The d shell of Sc is wide enough to take in part of the neighbours' states, so its weight in the filled states and at the Fermi level can be too high.", "These states are calculated without spin–orbit coupling, which would split Sn 5p.", "The remaining notes are on the crystal's structure and ground state.", "r²SCAN can give a metal moments that are too large, or that the real one lacks, and can choose the wrong order."], "structure": {"cell": {"a": 11.295, "c": 5.842}, "sites": [["Sc", "4b", 0, 0.5, 0.25], ["Sc", "16k", 0.0799, 0.221, 0], ["Sn", "4a", 0, 0, 0.25], ["Sn", "8h", 0.1614, 0.6614, 0]], "relaxed_in": "r²SCAN", "starting_structure": "a guess, made by putting other elements into a known structure and scaling its cell"}, "values": {"filled_shells": {"Sc 3d": {"electrons_per_atom": 1.9, "centre_eV": -1.53, "lower_mark_eV": -4.6, "upper_mark_eV": -0.3}, "Sn 5s": {"electrons_per_atom": 1.4, "centre_eV": -7.76, "lower_mark_eV": -9.2, "upper_mark_eV": -5.0}, "Sn 5p": {"electrons_per_atom": 3.4, "centre_eV": -2.49, "lower_mark_eV": -4.6, "upper_mark_eV": -1.2}}, "states_at_the_fermi_level_per_eV_per_atom": 0.52, "mean_states_per_eV_per_atom_in_ranges_from_the_fermi_level": {"−1.5 to 0 eV": 0.64, "−0.3 to 0 eV": 0.53, "0 to 0.3 eV": 0.68, "0 to 1.5 eV": 0.94}, "shares_at_the_fermi_level_percent": {"Sc 3d": 86, "Sn 5p": 5, "the rest": 9}, "states_at_the_fermi_level_per_eV_per_atom_of_its_element": {"Sc 3d": 0.72, "Sn 5s": 0.005, "Sn 5p": 0.066}}, "ground_state": {"method": "r²SCAN", "program": "our DFT code", "energy_above_hull_meV_per_atom": 31, "magnetic_order": "ferromagnetic"}, "notes_on_the_results": {"notes": ["Within 1.5 eV of the Fermi level the density of states, per eV and atom and averaged over about 0.1 eV, is highest (1.39) at +0.75 eV. Within 1.5 eV of the Fermi level it is lowest (0.38) at −0.80 eV.", "The remaining notes are on the crystal's structure and ground state.", "The crystal lies 31 meV per atom above another structure of this formula, a measured one (COD 8104090) in space group P6_3/mcm."]}, "run_times": {"this_property": ["Our DFT code, r²SCAN single point with density of states (16 atoms, 7×7×7 k-mesh, 13×13×13 k-mesh for the density of states, spin-polarised): 4.8 min on 16 vCPUs (Intel Xeon)."]}}